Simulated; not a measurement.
{"fragment": "CCH2CH2CO", "formula": "C4H4O", "face": "Ru(0001)", "about": "Part of a network of reactions for the thermal atomic layer deposition of Ru on itself. The slab was cut from the crystal at rev-vdW-DF2's lattice (a = 2.711, c = 4.276 Å), and is 6.4 Å thick, with its lowest 50% of atoms held. In rev-vdW-DF2's tests of this slab with Cl, CO and an adatom, a finer k-mesh than the energies' moved an energy of adsorption by up to 0.01 eV (0.5%), a wider cell (where the site was the same) by 0.01 eV (0.6%), and more held layers by 0.07 eV (3.3%), where the percentages are of those energies' mean size.", "method": "Plane-wave PAW DFT. rev-vdW-DF2 made the structures and vibrations, from starts that learned potentials proposed, and r²SCAN+rVV10, optB88-vdW and RPBE are single points on those structures. optB88-vdW is close kin to rev-vdW-DF2, so their agreement shows little, and RPBE has no dispersion, so it binds large fragments too weakly. A star marks what is adsorbed. Each fragment is alone in its cell on a clean face, where a film that grows is crowded and rough. Energies are electronic, with no zero-point energy unless they say so. The slab is Ru64, with its lowest 32 atoms held, in a cell of 1.02 nm² by 22.5 Å, with a dipole correction. Its k-mesh is 2×2 shifted for structures and 3×3 shifted for energies, which are extrapolated from a Gaussian smearing of 0.2 eV. Each energy had a search for lower electronic states. rev-vdW-DF2's also tested for a magnet, and the other methods have spin only where it found one. Free molecules and solids were relaxed in rev-vdW-DF2 too, in cells and meshes of their own, and each method has one cutoff for them and the slab. Atoms count as bonded within 1.22 times the sum of their covalent radii plus 0.1 Å, and hollows of different stacking aren't told apart. Wavenumbers are with the slab held still, so by the reduced mass the stretch of a bond to one of its atoms is too low, by up to about half where that atom is much the lighter.", "search": "The learned potential PET-MAD relaxed 112 starts, which were made by docking it at random sites. It then tried 96 changes to the lowest. Another learned potential relaxed 144 more starts. DFT relaxed 3 of the proposed structures.", "known_errors": ["Against 9 binding energies of H, O and small molecules on Ru, Rh and Ir, derived from measurements, the mean absolute error was 0.33 eV (29% of the mean size) in rev-vdW-DF2, 0.49 (43%) in r²SCAN+rVV10, 0.33 (29%) in optB88-vdW and 0.29 (25%) in RPBE. In rev-vdW-DF2, all of them were too strong. RPBE's error is mostly that of NH₃ and two alkanes, which it binds too weakly or not at all. In rev-vdW-DF2, 7 differences between them of over 0.2 eV (0.61 on average) were 25% off, and 100% had the right sign. So rev-vdW-DF2 missed our pass mark (0.2 eV and 25%, with differences under 50% off and 85% right in sign). Trends between faces are barely tested. No measured case had a halogen, a precursor or a large ligand, or was on Mo or a compound.", "A random 75 early fragments were searched again, about three times as hard and from another seed. In rev-vdW-DF2 that found a state over 0.1 eV lower (3% of a mean formation energy) in 6 of them, by at most 0.8 eV. The larger ones among them had had about 50 to 65 starts on PET-MAD, where later ones have 112."], "first_starts_that_became_something_else_on_PET-MAD": {"CCHCH2CO* + H*": 4, "cyclo[C(O)CCH2CH2]*": 1, "cyclo[CCH2CHCHO]*": 1, "CHCHCH2CO*": 1, "others": 1}, "formation_energy_eV": {"reaction": "4 CH4(g) + H2O(g) → CCH2CH2CO* + 7 H2(g)", "rev-vdW-DF2": 2.85, "r²SCAN+rVV10": 3.2, "optB88-vdW": 2.87, "RPBE": 4.51, "range": "1.66 eV, 49% of their mean size (0.35 eV without RPBE)", "signs": "agree"}, "in_rev-vdW-DF2": {"bonded": "C to 3 Ru; C to 1 Ru; O to 1 Ru", "bonds_to_the_slab_Å": {"C1–Ru(s)": [2.0, 2.02, 2.04], "C8–Ru(s)": [2.01], "O9–Ru(s)": [2.13]}, "own_bonds_Å": {"C1–C2": 1.51, "C2–H3": 1.1, "C2–H4": 1.1, "C2–C5": 1.53, "C5–H6": 1.1, "C5–H7": 1.1, "C5–C8": 1.51, "C8–O9": 1.27}, "bader_charge_e": -0.76, "bader_charges_e": {"C1": -0.5, "C2": 0.05, "H3": 0.03, "H4": 0.03, "C5": 0.02, "H6": 0.04, "H7": 0.04, "C8": 0.62, "O9": -1.08}, "work_function_eV": {"clean": 5.3, "with_it": 4.69}, "d_band_centre_of_the_bonded_atoms_when_clean_eV": -1.46, "largest_move_of_a_slab_atom_Å": 0.18, "wavenumbers_cm-1": "69 113 136 190 349 369 383 404 452 575 641 752 917 951 1012 1064 1099 1171 1225 1260 1371 1394 1408 2925 2927 2965 2977", "structure_Å": "C1 0.00 0.00 1.29; C2 -0.01 0.11 2.79; H3 1.03 0.06 3.16; H4 -0.55 -0.74 3.25; C5 -0.66 1.45 3.17; H6 -1.72 1.32 3.45; H7 -0.16 1.95 4.01; C8 -0.64 2.37 1.97; O9 -1.13 3.54 2.09; Ru(s) -1.44 -0.75 0.08; Ru(s) -0.04 1.70 0.17; Ru(s) 1.40 -0.74 0.07; Ru(s) -1.36 4.01 0.03"}, "run_times": ["a search for a fragment's poses with the learned potential PET-MAD (73 atoms): 465 s on 16 vCPUs (AMD EPYC).", "relaxations with a learned potential, and not DFT (73 atoms): 30 s on one shared H100.", "rev-vdW-DF2 relaxation of a slab, 4 runs (64 to 73 atoms): 29 to 482 s each on 16 vCPUs (AMD EPYC, Intel Xeon).", "rev-vdW-DF2 single point on a slab, with a search for lower electronic states, 3 runs (64 to 73 atoms): 16 to 1,350 s each on 16 vCPUs (AMD EPYC, Intel Xeon).", "r²SCAN+rVV10 single point on a slab, with a search for lower electronic states, 2 runs (64 to 73 atoms): 122 to 130 s each on 16 vCPUs (AMD EPYC).", "optB88-vdW single point on a slab, with a search for lower electronic states, 2 runs (64 to 73 atoms): 32 to 158 s each on 16 vCPUs (AMD EPYC, Intel Xeon).", "RPBE single point on a slab, with a search for lower electronic states, 2 runs (64 to 73 atoms): 24 to 40 s each on 16 vCPUs (AMD EPYC).", "rev-vdW-DF2 force constants of an adsorbate by finite differences in the DFT code, 2 runs (73 atoms): 432 to 602 s each on 16 vCPUs (AMD EPYC)."]}